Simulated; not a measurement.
{"series": "Binding of L, with a charge of −2, to give V(IV) with 1 × L, at a net charge of 0", "what_changes": "the ligand L", "about": "These values are gathered from the members' own records, and the series may have further members that aren't given here. A pair of members is compared in the methods that have both. The methods disagree on it if two put it in opposite orders, each by more than any stated margin, and it's otherwise too close to tell if one is within that margin. Signs are counted likewise. A percentage is null where the mean size is within the margin. Agreement between methods doesn't show that they're right.", "quantities": [{"quantity": "log₁₀ K of binding, with 12 outer waters", "methods_and_checks": ["Single points in def2-TZVPD and SMD water, with any CCSD(T) in a local approximation (DLPNO) and near its basis limit, on B3LYP-D4's structures and vibrations of the lowest forms that a learned potential proposed, at 25 °C. Any CCSD(T) has ωB97M-V's outer waters. All methods share their arrangements, which scatter by about 6 kJ/mol a solute, so small differences between members may be chance. Against 553 binding constants that were measured, or follow from measured constants, ωB97M-V's values with 12 outer waters were 2.5 powers of ten off on average (50% of their mean size), with a mean error of +1.8. The other methods' average misses were: PBE0-D3(BJ) 3.3, r²SCAN-D4 2.9, CCSD(T) 2.5 (on 131). Between like-charged cases that differ only in the ion or the ligand, the 2741 changes were off by 67% of their measured mean size, and 92% of the 1754 of a power of ten or more had the right sign. Within one oxidation state, the 2708 changes were off by 67% of their measured mean size, and 92% of the 1736 of a power of ten or more had the right sign. The check of ωB97M-V, whose marks were 2 powers of ten, 50% and 85%, was missed."], "members": [{"member": "1-hydroxyethane-1,1-diphosphonate, as C₂H₆O₇P₂²⁻", "note": "[VO(H₂O)₅]²⁺ + C₂H₆O₇P₂²⁻ ⇌ [VO(C₂H₆O₇P₂)(H₂O)₃] + 2 H₂O. Its record lists a doubt.", "ωB97M-V": 8.4, "PBE0-D3(BJ)": 10.0, "r²SCAN-D4": 8.1}, {"member": "L-tartrate, as C₄H₄O₆²⁻", "note": "[VO(H₂O)₅]²⁺ + C₄H₄O₆²⁻ ⇌ [VO(C₄H₄O₆)(H₂O)₃] + 2 H₂O. Its record lists a doubt.", "ωB97M-V": 8.4, "PBE0-D3(BJ)": 10.6, "r²SCAN-D4": 10.2}, {"member": "catecholate, as C₆H₄O₂²⁻", "note": "[VO(H₂O)₅]²⁺ + C₆H₄O₂²⁻ ⇌ [VO(C₆H₄O₂)(H₂O)₃] + 2 H₂O. Its record lists a doubt.", "ωB97M-V": 22.6, "PBE0-D3(BJ)": 23.0, "r²SCAN-D4": 22.0}, {"member": "malonate, as C₃H₂O₄²⁻", "note": "[VO(H₂O)₅]²⁺ + C₃H₂O₄²⁻ ⇌ [VO(C₃H₂O₄)(H₂O)₃] + 2 H₂O. Its record lists a doubt.", "ωB97M-V": 10.0, "PBE0-D3(BJ)": 11.8, "r²SCAN-D4": 11.5}, {"member": "oxalate, as C₂O₄²⁻", "note": "[VO(H₂O)₅]²⁺ + C₂O₄²⁻ ⇌ [VO(C₂O₄)(H₂O)₃] + 2 H₂O. Its record lists a doubt.", "ωB97M-V": 11.1, "PBE0-D3(BJ)": 12.4, "r²SCAN-D4": 12.0}, {"member": "phosphate, as HPO₄²⁻", "note": "[VO(H₂O)₅]²⁺ + HPO₄²⁻ ⇌ [VO(HPO₄)(H₂O)₄] + H₂O. Its record lists a doubt.", "ωB97M-V": 6.6, "PBE0-D3(BJ)": 8.1, "r²SCAN-D4": 7.2}, {"member": "sulfate, as SO₄²⁻", "note": "[VO(H₂O)₅]²⁺ + SO₄²⁻ ⇌ [VO(SO₄)(H₂O)₄] + H₂O. Its record lists a doubt.", "ωB97M-V": 3.3, "PBE0-D3(BJ)": 4.3, "r²SCAN-D4": 4.2}], "agreement": {"margin": 0.5, "all methods": {"on_each_member's_sign": {"agree": 7, "disagree": 0}, "on_each_pair's_order": {"agree": 19, "disagree": 0, "too_close_to_tell": 2}}, "PBE0-D3(BJ) against ωB97M-V": {"on_each_member's_sign": {"agree": 7, "disagree": 0}, "on_each_pair's_order": {"agree": 20, "disagree": 0, "too_close_to_tell": 1}, "mean_difference": 1.4, "mean_absolute_difference_as_percent_of_the_mean_size": 13.9, "mean_absolute_difference_in_changes_between_members_as_percent_of_their_mean_size": 10.7}, "r²SCAN-D4 against ωB97M-V": {"on_each_member's_sign": {"agree": 7, "disagree": 0}, "on_each_pair's_order": {"agree": 19, "disagree": 0, "too_close_to_tell": 2}, "mean_difference": 0.686, "mean_absolute_difference_as_percent_of_the_mean_size": 9.4, "mean_absolute_difference_in_changes_between_members_as_percent_of_their_mean_size": 16.2}}}, {"quantity": "log₁₀ K of binding, with no outer waters", "methods_and_checks": ["Single points in def2-TZVPD and SMD water, with any CCSD(T) in a local approximation (DLPNO) and near its basis limit, on B3LYP-D4's structures and vibrations of the lowest forms that a learned potential proposed, at 25 °C. Each species' form was chosen by ωB97M-V, allowing for outer waters, and so needn't be its lowest without them, or in another method. Against 553 binding constants that were measured, or follow from measured constants, ωB97M-V's values with no outer waters were 9.3 powers of ten off on average (185% of their mean size), with a mean error of +9.3. The other methods' average misses were: PBE0-D3(BJ) 10.0, r²SCAN-D4 10.1, LC-ωPBE-D3(BJ) 10.4, CCSD(T) 9.1 (on 188). Between like-charged cases that differ only in the ion or the ligand, the 2741 changes were off by 121% of their measured mean size, and 93% of the 1754 of a power of ten or more had the right sign. Within one oxidation state, the 2708 changes were off by 120% of their measured mean size, and 93% of the 1736 of a power of ten or more had the right sign. The check of ωB97M-V, whose marks were 2 powers of ten, 50% and 85%, was missed."], "members": [{"member": "1-hydroxyethane-1,1-diphosphonate, as C₂H₆O₇P₂²⁻", "note": "[VO(H₂O)₅]²⁺ + C₂H₆O₇P₂²⁻ ⇌ [VO(C₂H₆O₇P₂)(H₂O)₃] + 2 H₂O. Its record lists a doubt.", "ωB97M-V": 19.8, "PBE0-D3(BJ)": 21.1, "r²SCAN-D4": 20.1, "LC-ωPBE-D3(BJ)": 20.8}, {"member": "L-tartrate, as C₄H₄O₆²⁻", "note": "[VO(H₂O)₅]²⁺ + C₄H₄O₆²⁻ ⇌ [VO(C₄H₄O₆)(H₂O)₃] + 2 H₂O. Its record lists a doubt.", "ωB97M-V": 15.6, "PBE0-D3(BJ)": 17.1, "r²SCAN-D4": 17.4, "LC-ωPBE-D3(BJ)": 16.0}, {"member": "catecholate, as C₆H₄O₂²⁻", "note": "[VO(H₂O)₅]²⁺ + C₆H₄O₂²⁻ ⇌ [VO(C₆H₄O₂)(H₂O)₃] + 2 H₂O. Its record lists a doubt.", "ωB97M-V": 40.2, "PBE0-D3(BJ)": 40.8, "r²SCAN-D4": 41.2, "LC-ωPBE-D3(BJ)": 40.6}, {"member": "malonate, as C₃H₂O₄²⁻", "note": "[VO(H₂O)₅]²⁺ + C₃H₂O₄²⁻ ⇌ [VO(C₃H₂O₄)(H₂O)₃] + 2 H₂O. Its record lists a doubt.", "ωB97M-V": 22.6, "PBE0-D3(BJ)": 23.6, "r²SCAN-D4": 24.1, "LC-ωPBE-D3(BJ)": 22.9}, {"member": "oxalate, as C₂O₄²⁻", "note": "[VO(H₂O)₅]²⁺ + C₂O₄²⁻ ⇌ [VO(C₂O₄)(H₂O)₃] + 2 H₂O. Its record lists a doubt.", "ωB97M-V": 21.8, "PBE0-D3(BJ)": 22.2, "r²SCAN-D4": 23.1, "LC-ωPBE-D3(BJ)": 21.8}, {"member": "phosphate, as HPO₄²⁻", "note": "[VO(H₂O)₅]²⁺ + HPO₄²⁻ ⇌ [VO(HPO₄)(H₂O)₄] + H₂O. Its record lists a doubt.", "ωB97M-V": 19.8, "PBE0-D3(BJ)": 21.5, "r²SCAN-D4": 22.2, "LC-ωPBE-D3(BJ)": 20.0}, {"member": "sulfate, as SO₄²⁻", "note": "[VO(H₂O)₅]²⁺ + SO₄²⁻ ⇌ [VO(SO₄)(H₂O)₄] + H₂O. Its record lists a doubt.", "ωB97M-V": 14.6, "PBE0-D3(BJ)": 16.2, "r²SCAN-D4": 17.0, "LC-ωPBE-D3(BJ)": 14.7}], "agreement": {"margin": 0.5, "all methods": {"on_each_member's_sign": {"agree": 7, "disagree": 0}, "on_each_pair's_order": {"agree": 19, "disagree": 1, "too_close_to_tell": 1}}, "PBE0-D3(BJ) against ωB97M-V": {"on_each_member's_sign": {"agree": 7, "disagree": 0}, "on_each_pair's_order": {"agree": 20, "disagree": 0, "too_close_to_tell": 1}, "mean_difference": 1.16, "mean_absolute_difference_as_percent_of_the_mean_size": 5.2, "mean_absolute_difference_in_changes_between_members_as_percent_of_their_mean_size": 6.9}, "r²SCAN-D4 against ωB97M-V": {"on_each_member's_sign": {"agree": 7, "disagree": 0}, "on_each_pair's_order": {"agree": 19, "disagree": 0, "too_close_to_tell": 2}, "mean_difference": 1.53, "mean_absolute_difference_as_percent_of_the_mean_size": 6.9, "mean_absolute_difference_in_changes_between_members_as_percent_of_their_mean_size": 10.3}, "LC-ωPBE-D3(BJ) against ωB97M-V": {"on_each_member's_sign": {"agree": 7, "disagree": 0}, "on_each_pair's_order": {"agree": 20, "disagree": 0, "too_close_to_tell": 1}, "mean_difference": 0.343, "mean_absolute_difference_as_percent_of_the_mean_size": 1.6, "mean_absolute_difference_in_changes_between_members_as_percent_of_their_mean_size": 4.1}}}, {"quantity": "the product's shortest bond from the centre to that ligand, in Å", "methods_and_checks": ["B3LYP-D4 in C-PCM water, with no outer waters. Each species' form was chosen by ωB97M-V, allowing for outer waters, and so needn't be its lowest without them, or in another method."], "members": [{"member": "1-hydroxyethane-1,1-diphosphonate, as C₂H₆O₇P₂²⁻", "note": "In [VO(C₂H₆O₇P₂)(H₂O)₃].", "B3LYP-D4": 1.945}, {"member": "L-tartrate, as C₄H₄O₆²⁻", "note": "In [VO(C₄H₄O₆)(H₂O)₃].", "B3LYP-D4": 1.906}, {"member": "catecholate, as C₆H₄O₂²⁻", "note": "In [VO(C₆H₄O₂)(H₂O)₃].", "B3LYP-D4": 1.923}, {"member": "malonate, as C₃H₂O₄²⁻", "note": "In [VO(C₃H₂O₄)(H₂O)₃].", "B3LYP-D4": 1.946}, {"member": "oxalate, as C₂O₄²⁻", "note": "In [VO(C₂O₄)(H₂O)₃].", "B3LYP-D4": 1.97}, {"member": "phosphate, as HPO₄²⁻", "note": "In [VO(HPO₄)(H₂O)₄].", "B3LYP-D4": 1.923}, {"member": "sulfate, as SO₄²⁻", "note": "In [VO(SO₄)(H₂O)₄].", "B3LYP-D4": 1.957}]}]}